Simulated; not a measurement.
{"material": "amorphous Sb₃₄Ge₂₄As₁₁Te₃₁", "family": "selector and phase-change alloys", "design": {"base": "Sb", "second": "Te", "second_percent": 31, "third": "Ge", "third_percent": 24, "fourth": "As", "fourth_percent": 11}, "nominal_atomic_percent": {"As": 11.0, "Ge": 24.0, "Sb": 34.0, "Te": 31.0}, "method": "One cell of this glass, which learned potentials quenched from the melt and DFT then relaxed. One cell's values scatter about the glass's. The melts were cooled under a load, which was chosen to bring six trial glasses near their measured densities. So fast a quench leaves more disorder than a real glass has, and the composition may really crystallise or unmix. VASP then calculated the cells in r²SCAN+rVV10 at one k-point, without spin. A cell counts as relaxed if no force is over 0.15 eV/Å. A learned potential proposes how the ions follow a strain or a field, and directions in which it slides are pinned. That can leave one cell's modulus a fifth too high. The moduli are Voigt's averages, an upper bound. Neighbours are counted within 0.4 Å of the sum of their covalent radii but not across four-membered rings, and their means are over the atoms. The mean bond length averages each kind of bond's median. The formation energy is from the elements' crystals and molecules, whose runs had their own cutoff and k-meshes, with no correction. The electrons' responses are plain r²SCAN's. The spectrum is of independent electrons on a finer mesh, with the empty bands raised by HSE06's shift. Tauc's line is fitted where α is 100,000 to 400,000 per cm. The index is at 1550 nm, from that spectrum alone. The index leaves out the defects' absorption, below the Tauc gap or under 0.25 eV in r²SCAN. A nearly gapless cell's index can be a fifth from the others'.", "check_against_measurements": {"summary": "Against measurements on chalcogenide films and glasses, this method's mean error, and its root-mean-square error in a change, were: density 3% low and 4% (32 cases, and 1 with no value); Young's modulus 14% low and 20% (32 cases); index 7% high and 11% (18 cases); dielectric constant κ 4% high and 24% (8 cases, and 2 with no value); Tauc gap 22% low and 29% (27 cases). Over amorphous materials of all sorts, they were 1% high and 2% for 50 bond lengths, and 1% high and 13% for 53 coordination numbers. Between like materials the Tauc gap did no better than predicting no change. There were too few cases to judge dielectric constant κ. No formation energy or thermal conductivity was compared.", "properties": {"density": {"bar": "met", "least_change_taken_as_resolved": "10%"}, "Young's modulus": {"bar": "missed, with an error in a change of 20%, against a bar of 13% and 44% for predicting no change", "least_change_taken_as_resolved": "22%"}, "refractive index": {"bar": "missed, with an error in a change of 11%, against a bar of 3.5% and 22% for predicting no change", "least_change_taken_as_resolved": "13%"}, "mean bond length": {"bar": "missed, with an error in a change of 2.7% among films, against a bar of 2% and 22% for predicting no change", "least_change_taken_as_resolved": "4%"}, "mean coordination number": {"bar": "missed, with an error in a change of 13% (15% among films), against a bar of 10% and 69% for predicting no change", "least_change_taken_as_resolved": "17%"}}, "failed": {"Tauc gap, between like materials": "an error in a change of 29%, against a bar of 9% and 24% for predicting no change"}}, "atoms_in_the_cell": {"As": 11, "Ge": 23, "Sb": 33, "Te": 30}, "density_g_per_cm3": 5.857, "youngs_modulus_gpa": 39.058, "mean_coordination": 3.072, "mean_bond_length_angstrom": 2.751, "formation_energy_ev_per_atom": 0.079, "bulk_modulus_gpa": 24.798, "shear_modulus_gpa": 15.781, "failures": [], "structure_from_the_learned_potential": {"cubic_cell_side_angstrom": 14.252, "positions_angstrom": {"As": [[6.599, 2.322, 2.508], [6.827, 9.071, 13.582], [2.943, 7.582, 13.829], [9.219, 7.929, 4.429], [1.888, 9.075, 10.152], [13.416, 7.585, 9.014], [9.603, 2.208, 4.923], [9.876, 1.392, 1.112], [7.006, 12.555, 11.402], [12.131, 12.943, 10.395], [1.82, 12.367, 9.038]], "Ge": [[4.811, 13.074, 3.191], [4.932, 7.134, 10.521], [5.596, 6.595, 8.115], [9.141, 7.188, 6.772], [11.079, 6.927, 8.361], [4.465, 9.465, 13.328], [7.165, 1.401, 7.965], [5.104, 0.863, 13.391], [1.255, 0.048, 12.396], [12.789, 8.821, 11.147], [0.225, 12.522, 10.989], [9.102, 10.65, 2.575], [1.846, 1.313, 3.909], [8.495, 4.807, 7.408], [12.334, 8.335, 1.887], [8.862, 5.475, 3.925], [4.817, 0.851, 1.618], [11.616, 8.251, 4.219], [2.109, 11.628, 5.551], [7.587, 2.899, 6.122], [2.256, 8.254, 1.829], [2.16, 1.615, 7.472], [12.361, 10.521, 4.91]], "Sb": [[6.579, 6.589, 12.607], [0.815, 4.475, 12.94], [12.636, 2.62, 6.372], [9.035, 11.509, 12.782], [4.193, 10.816, 7.148], [9.455, 0.661, 9.023], [12.564, 12.123, 0.152], [13.8, 10.024, 8.01], [0.026, 4.92, 3.239], [1.871, 2.397, 11.194], [1.707, 5.746, 8.137], [5.371, 3.506, 4.711], [0.619, 10.109, 12.275], [3.675, 13.244, 12.163], [10.924, 13.719, 12.686], [11.517, 6.898, 12.538], [5.715, 2.577, 9.851], [8.457, 0.47, 3.201], [6.451, 7.989, 1.851], [2.318, 6.493, 10.867], [3.668, 0.084, 9.302], [12.932, 4.869, 11.043], [4.815, 5.95, 0.591], [8.026, 3.248, 0.389], [8.215, 12.274, 9.049], [0.239, 0.001, 0.608], [13.248, 2.544, 0.017], [6.362, 9.82, 5.474], [0.574, 9.468, 5.336], [10.78, 0.342, 6.465], [10.871, 10.555, 10.383], [11.614, 2.978, 2.389], [5.927, 13.325, 7.477]], "Te": [[4.169, 3.205, 12.751], [7.702, 12.347, 0.988], [4.0, 3.875, 7.888], [8.916, 5.786, 1.214], [2.707, 2.427, 1.656], [9.534, 7.468, 10.467], [10.369, 9.239, 0.451], [13.221, 1.002, 3.71], [4.344, 0.61, 5.19], [7.59, 4.739, 9.921], [1.568, 3.53, 5.438], [14.125, 2.093, 8.839], [2.093, 12.714, 3.151], [4.269, 9.61, 2.866], [11.373, 12.21, 2.882], [7.402, 0.821, 12.108], [7.396, 8.78, 8.004], [4.41, 9.809, 10.682], [7.999, 12.093, 5.403], [3.314, 7.862, 6.969], [6.318, 6.235, 4.522], [10.917, 4.217, 8.38], [2.467, 6.266, 3.461], [11.416, 2.705, 12.152], [11.109, 10.673, 7.309], [0.212, 9.916, 1.92], [12.784, 6.193, 5.311], [13.296, 6.258, 0.738], [3.567, 11.591, 0.231], [0.606, 13.339, 6.899]]}}, "structure_relaxed_by_dft": {"cubic_cell_side_angstrom": 14.312, "positions_angstrom": {"As": [[6.734, 2.312, 2.448], [6.815, 9.13, 13.519], [2.981, 7.446, 13.947], [9.277, 7.988, 4.412], [1.901, 9.067, 10.154], [13.471, 7.562, 9.022], [9.763, 2.271, 5.041], [9.984, 1.354, 1.124], [7.024, 12.619, 11.419], [12.154, 13.01, 10.38], [1.852, 12.45, 9.1]], "Ge": [[4.827, 13.136, 3.34], [4.937, 7.02, 10.524], [5.706, 6.633, 8.05], [9.166, 7.25, 6.777], [11.102, 6.944, 8.397], [4.408, 9.439, 13.395], [7.207, 1.348, 7.943], [5.086, 0.782, 13.455], [1.203, 14.282, 12.473], [12.847, 8.819, 11.151], [0.183, 12.551, 10.982], [9.154, 10.802, 2.681], [1.909, 1.371, 3.851], [8.357, 4.877, 7.482], [12.421, 8.394, 2.004], [9.056, 5.497, 3.935], [4.905, 0.798, 1.642], [11.702, 8.372, 4.368], [2.012, 11.659, 5.563], [7.633, 2.894, 6.12], [2.292, 8.274, 1.845], [2.342, 1.689, 7.496], [12.309, 10.786, 5.01]], "Sb": [[6.616, 6.595, 12.668], [0.746, 4.36, 13.069], [12.669, 2.823, 6.423], [8.924, 11.543, 12.939], [4.091, 10.774, 7.178], [9.549, 0.709, 9.056], [12.55, 12.145, 0.111], [13.851, 10.02, 8.022], [0.118, 4.904, 3.211], [1.913, 2.308, 11.276], [1.586, 5.613, 8.135], [5.463, 3.518, 4.617], [0.616, 10.134, 12.256], [3.632, 13.208, 12.219], [10.901, 13.735, 12.691], [11.537, 7.016, 12.698], [5.773, 2.542, 9.914], [8.581, 0.529, 3.287], [6.587, 8.077, 1.757], [2.27, 6.462, 10.876], [3.715, 0.156, 9.386], [12.953, 4.931, 11.202], [4.955, 5.96, 0.659], [8.193, 3.235, 0.321], [8.305, 12.387, 9.067], [0.151, 14.302, 0.629], [13.176, 2.502, 14.252], [6.294, 9.76, 5.52], [0.394, 9.543, 5.25], [10.974, 0.375, 6.584], [10.907, 10.615, 10.506], [11.669, 3.03, 2.387], [5.931, 13.348, 7.534]], "Te": [[4.256, 3.19, 12.771], [7.625, 12.419, 1.029], [4.083, 3.947, 7.899], [9.048, 5.798, 1.191], [2.819, 2.432, 1.585], [9.586, 7.472, 10.505], [10.442, 9.289, 0.582], [13.288, 1.06, 3.668], [4.243, 0.656, 5.318], [7.693, 4.62, 10.084], [1.615, 3.551, 5.402], [0.118, 2.92, 8.847], [2.076, 12.847, 3.179], [4.365, 9.636, 2.83], [11.405, 12.407, 2.789], [7.411, 0.797, 12.214], [7.434, 8.852, 8.068], [4.441, 9.723, 10.743], [7.808, 12.099, 5.219], [3.524, 7.868, 6.897], [6.434, 6.192, 4.444], [10.846, 4.217, 8.364], [2.433, 6.398, 3.628], [11.332, 2.736, 12.13], [11.033, 10.466, 7.615], [0.276, 9.968, 1.852], [12.727, 6.051, 5.209], [13.394, 6.347, 0.73], [3.401, 11.564, 0.237], [0.604, 13.439, 7.017]]}}, "run_times": ["melt and quench on a learned NEP in LAMMPS, and an anneal on PET-MAD-S 1.6, 6 runs (97 to 103 atoms): 742 to 924 s each on 4 vCPUs (AMD EPYC, Intel Xeon).", "r²SCAN+rVV10 relaxation in VASP, 6 runs (97 to 103 atoms): 680 to 1,722 s each on 16 vCPUs (AMD EPYC, Intel Xeon).", "r²SCAN response to a field in VASP, with no result, 3 runs: 75 to 87 s each on 16 vCPUs (AMD EPYC, Intel Xeon).", "r²SCAN+rVV10 elastic constants in VASP, 6 runs (97 to 103 atoms): 639 to 1,119 s each on 16 vCPUs (AMD EPYC, Intel Xeon).", "HSE06 levels in VASP, 4 runs (97 to 103 atoms): 90 to 231 s each on 16 vCPUs (AMD EPYC, Intel Xeon).", "r²SCAN optical spectrum in VASP, 4 runs (97 to 103 atoms): 385 to 711 s each on 16 vCPUs (AMD EPYC, Intel Xeon).", "r²SCAN response to a field in VASP (103 atoms): 4,588 s on 16 vCPUs (AMD EPYC).", "r²SCAN+rVV10 force constants in VASP (103 atoms): 637 s on 16 vCPUs (Intel Xeon)."]}